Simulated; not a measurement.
{"material": "amorphous Nb₃₇Al₃₅La₂₈ oxide", "nominal_atomic_percent": {"Al": 12.2, "La": 9.76, "Nb": 12.89, "O": 65.16}, "how_its_cells_were_made": "The learned potential PET-MAD-S 1.6 cooled 6 melts of about 100 atoms (starting temperature 3600 to 4300 K) at 79 to 94 K/ps, with its pressure corrected to DFT's, to 45% of their starting temperature, and then to 300 K in a few ps. VASP, in r²SCAN+rVV10 without spin, then relaxed each glass's atoms and volume at 0 K. Springs kept the hot anions from pairing. So fast a quench leaves more disorder than a real glass has, and the composition may really crystallise or unmix.", "cells": 6, "density": {"method": "The volume that VASP's r²SCAN+rVV10 gave after the learned potential's quench.", "known_error": "It was 4% from the measured density (root mean square) in 45 oxide glasses and dense films.", "g_per_cm3": 4.85}, "thermal_conductivity": {"method": "Calculated by the harmonic theory of Allen and Feldman, in r²SCAN+rVV10 without spin, by our plane-wave PAW DFT code. That relaxed each cell's atoms again at its volume, to 0.003 eV/Å, and found its force constants by perturbation theory, at 500 eV and Γ. They were interpolated to 4×4×4 wavevectors, with the long-ranged forces of the Born charges. A mode's diffusivity sums its couplings to the others by the heat flux, and we gave that sum's delta function a Gaussian's standard deviation of 1.1 to 1.2 meV, which is four spacings of the lower half of the modes. The modes have Bose–Einstein statistics, and the structure is frozen at every temperature. Anharmonicity, the long free paths of sound waves, any electrons' heat and a film's interfaces are left out.", "known_error": "It usually reads low, and it failed its check on films. For about 55 bulk oxide glasses at room temperature, it gave a median 0.8 of the measured value, and 0.65 to 1.1 for eight in ten. About a quarter of those were measured as diffusivities, which we multiplied by our own heat capacities. For 19 oxide and nitride films the median was 0.8 too, but that range was 0.5 to 1.6, and it predicted the changes between one laboratory's films no better than assuming none. In–Zn and In–Ga–Zn oxides read 0.45 to 0.75, and no oxide of Hf or Zr could be checked. Other temperatures are nearly unchecked, and the cold values can be much lower still, as Si₃N₄'s was at 100 K.", "numerical_tests": "In tests on three to fourteen oxide cells each, other k-points, a higher cutoff or HSE06 moved the value at 300 K by under 2%. Twice the atoms moved Al₂O₃'s by 2%, and SiO₂'s by −1 ± 8%. VASP's force constants, with our own sum, agreed within 3% in two cells.", "cautions": ["Some of these results are doubtful; see the notes after them."], "at_300_k_w_per_m_k": 0.798, "its_standard_error_over_the_cells": 0.02, "by_cell_at_300_k_w_per_m_k": {"1": 0.882, "2": 0.725, "3": 0.783, "4": 0.763, "5": 0.799, "6": 0.835}, "thermal_diffusivity_at_300_k_mm2_per_s": 0.353, "by_temperature_w_per_m_k": {"100 K": 0.394, "150 K": 0.548, "200 K": 0.659, "250 K": 0.739, "300 K": 0.798, "400 K": 0.873, "500 K": 0.916, "600 K": 0.942}, "notes_on_the_results": {"cautions": ["In cell 4, some interpolated modes away from Γ are imaginary, and are left out."]}}, "minimum_thermal_conductivity": {"method": "Cahill and Pohl's formula, for comparison, with the speeds of sound from Voigt's averages of VASP's r²SCAN+rVV10 elastic constants. For those a learned potential proposed how the ions follow a strain.", "known_error": "For about 75 oxides and nitrides, the value at 300 K was a median 1.0 times the measured one, and 0.7 to 1.6 for eight in ten. Such cells' Young's moduli average about a fifth under the measured ones, so the speeds are probably a tenth low.", "longitudinal_and_transverse_speeds_km_per_s": [5.3, 2.79], "at_300_k_w_per_m_k": 0.95, "at_high_temperature_w_per_m_k": 1.1}, "thermodynamics": {"method": "Our harmonic sums over the same r²SCAN+rVV10 modes of our DFT code, at constant volume.", "known_error": "They weren't checked against measurements. They leave out anharmonicity, expansion, the glass transition and the configurational entropy.", "heat_capacity_j_per_g_k": {"100 K": 0.191, "150 K": 0.287, "200 K": 0.363, "250 K": 0.421, "300 K": 0.465, "400 K": 0.523, "500 K": 0.557, "600 K": 0.578}, "vibrational_entropy_at_300_k_j_per_k_and_mole_of_atoms": 19.2, "zero_point_energy_mev_per_atom": 72.8}, "vibrations": {"method": "Our sums over the same harmonic r²SCAN+rVV10 modes and Allen–Feldman diffusivities of our DFT code, with the cells pooled. A participation ratio is 1 where all atoms share a mode's energy equally.", "known_error": "They weren't checked against measurements. In four cells of various glasses, VASP's wavenumbers agreed within about 5 cm⁻¹ (root mean square). So small a cell describes the lowest band poorly, and overstates a localised mode's participation ratio.", "columns": ["per cent of the modes", "their mean diffusivity in mm²/s", "per cent of the conductivity at 300 K", "their mean participation ratio at Γ", "per cent of the infrared intensity at Γ, by the Born charges of every cell"], "by_wavenumber_per_cm": {"0 to 100": [8.8, 0.572, 19.3, 0.2, 1.4], "100 to 200": [17.3, 0.396, 25.4, 0.36, 6.7], "200 to 300": [16.6, 0.345, 19.7, 0.44, 11.1], "300 to 400": [15.0, 0.33, 15.3, 0.41, 15.2], "400 to 500": [11.4, 0.263, 8.1, 0.32, 13.0], "500 to 600": [8.6, 0.236, 4.5, 0.26, 15.5], "600 to 700": [8.1, 0.255, 3.7, 0.23, 17.5], "700 to 800": [6.5, 0.26, 2.5, 0.21, 11.9], "800 to 900": [5.9, 0.206, 1.4, 0.16, 5.8], "900 to 1000": [1.7, 0.13, 0.2, 0.07, 1.9], "1000 to 1100": [0.1, 0.058, 0.0, 0.03, 0.1]}}, "dielectric_response": {"method": "Perturbation theory in r²SCAN+rVV10 by our DFT code, on a shifted 2×2×2 mesh, with the ions' part from the harmonic modes at Γ. One soft mode can dominate that part in a cell, so these are medians over every cell.", "known_error": "These weren't themselves checked against measurements. In 356 oxide cells both constants were a median 2% above those of a method in VASP, whose static constant erred by about 25% against measured oxides. That one was 1.6 to 1.8 times too high for five of nine films with much La or Zr, and only 0.4 to 0.6 of the four highest measured constants, those of Nb₂O₅, SrTa₂O₆, LaLuO₃ and a bismuth borate.", "electronic_dielectric_constant": 3.93, "static_dielectric_constant": 18.8, "mean_born_charges_e": {"Al": 3.03, "La": 4.3, "Nb": 5.36, "O": -2.27}}, "run_times": ["r²SCAN+rVV10 relaxation, perturbation theory with a field and Allen–Feldman sums in our DFT code, 6 runs (98 to 103 atoms): 479 to 557 s each on 16 vCPUs (AMD EPYC)."]}